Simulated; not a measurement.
{"property": "hyperfine couplings of a paramagnetic defect, as ESR and ENDOR would see them", "host": "β-Si₃N₄", "formula": "Si3N4", "defect": "Bi on a site of Si", "symbol": "Bi_Si", "charge": 0, "spin_S": "1/2", "method": "Every coupling is calculated by DFT, and not measured, in the plane-wave PAW program VASP 6.6.1 (a patched build), with the tensors as in Szász, Hornos, Marsman and Gali (Phys. Rev. B 88, 075202). Each is under its method's name: the screened hybrid HSE06; DD-PBE0, an unscreened hybrid with a share of 1/ε∞ = 0.248 of exact exchange (with ε∞ from r²SCAN in our DFT code); the meta-GGA r²SCAN; or the GGA PBEsol. With less exact exchange a trapped carrier tends to spread further. The cell has 168 sites, on r²SCAN's lattice from our DFT code, with the Γ point alone, a cutoff of 400 eV and the PAW files Bi_d, N and Si_GW. The starting structure and the spin came from an earlier search over sites, shapes and spins, in r²SCAN and HSE06 in our DFT code. HSE06 relaxed it at that spin, aiming at forces under 0.05 eV/Å. Each method was then made self-consistent at that one structure and spin, from HSE06's orbitals. The contact term includes VASP's perturbative term for the core's polarisation at N, which VASP finds with a GGA's potential in every method. It leaves out the frozen core's polarisation at Bi and Si. No quadrupole coupling is given for Bi, as the field gradient there depends too much on the PAW file or on spin–orbit coupling. The calculation is scalar-relativistic, with no spin–orbit coupling, and so has no g shift and no orbital term. It has no vibrations either. Nuclear spins, moments and abundances are from EasySpin's table, after Stone (IAEA INDC(NDS)-0658 and 0650).", "lab_check": "For nuclei other than transition-metal guests' own, the method passed its check against 73 measured couplings of 45 centres: HSE06's median error in a coupling's size was 7%, with 65 within 30%. DD-PBE0's was 7%, r²SCAN's 10% and PBEsol's 19%. HSE06's median error in 16 measured quadrupole couplings' sizes was 8%, and 58 of 71 centres had the point group of their source's model. Signs weren't checked, and many of the measured values were read from abstracts or from others' tables. Another 8 measured centres have no finished calculation.", "known_error": "In tests in HSE06 on a few centres, the largest coupling of the atom with the most spin changed by up to 7% in a cell twice as large (5 centres, in SiC, AlN, Si₃N₄ and HfO₂), by up to 3% with a higher cutoff and finer grids (9 centres), and by under 1% when relaxed further (10). In the first two of those tests, weaker couplings changed by up to 11% and 6%. All of those were at the Γ point. For five more centres in smaller cells of InGaZnO₄, In₂O₃ and ZnO, three of them at a mean-value point, the higher cutoff and finer grids changed none by over 4%. In narrower gaps the spin reaches further, and the errors are larger: for Se⁺ in Si, in PBEsol, 512 sites on a mesh changed the nearest Si's coupling by about 20%, and a weaker one by over a factor of two. Each PAW file was tested on a few small radicals or free ions, against all-electron X2C in PySCF in the same functional, with the coupling's operator by our own code. Each isotope below has VASP's error in a for the worst test with s-like spin, and for the worst with pure p or d spin, whose a comes from polarisation alone, where there was such a test. Those errors are percentages of the all-electron HSE06 value, and a positive one lies on the side away from zero. With p or d spin, much of r²SCAN's and PBEsol's difference from HSE06 in a is this error in the core's treatment, so b and the atoms' spins compare the functionals more fairly. The field gradients weren't tested in that way. Quadrupole couplings of B, Zn, Ga, Ge and In may be somewhat off. Searching 47 defects again, with three times the random moves, found a state that was over 0.1 eV lower at 5 of their 154 stable charges (3%), all in oxides.", "definitions": "Couplings are for H = S·A·I, with the state's whole spin S, and include the sign of the isotope's magnetic moment. The isotropic part a is the contact term. The axial part b is half of the dipolar principal value of largest size, so an axial tensor has a + 2b along its axis and a − b across it. At g = 2, 28.0 MHz splits a line by 1 mT. Vzz is the electric field gradient's principal value of largest size, and η is |Vxx − Vyy|/|Vzz|. In the methods other than HSE06, b and Vzz are from the principal values whose axes lie nearest to HSE06's. An atom's spin is the net spin, in electrons, of all the space that is nearer to it than to any other atom, so a vacancy's is shared among its neighbours. The parts by angular momentum are those within its PAW sphere, which misses much of a diffuse orbital and can take in some of a neighbour's. Places are in Å from the defect's middle. They and the axes are in the Cartesian frame of the primitive cell below. A small v is a vacancy.", "notes": ["In the search this charge was never the lowest, at any Fermi level in the gap, so it would be seen only out of equilibrium, as after light or irradiation."], "structure_in_HSE06": {"in_words": "One Bi lies on a 4-fold site of Si, with 4 N at 2.09 to 2.11 Å.", "atoms_as_element_x_y_z_spin": ["Bi 0.00 0.00 0.00 0.21", "N 1.98 0.67 0.00 0.15", "N 0.30 -2.07 0.00 0.09", "N -0.97 0.39 1.83 0.22", "N -0.97 0.39 -1.83 0.22"]}, "spin_on_all_atoms_by_element": {"HSE06": {"Bi": 0.21, "N": 0.75, "Si": 0.04}, "DD-PBE0": {"Bi": 0.21, "N": 0.75, "Si": 0.04}, "r²SCAN": {"Bi": 0.21, "N": 0.75, "Si": 0.04}, "PBEsol": {"Bi": 0.21, "N": 0.73, "Si": 0.06}}, "isotopes": {"²⁰⁹Bi": {"I": "9/2", "γ/2π_MHz/T": 6.962, "Q_barn": -0.516, "natural_abundance_percent": 100.0, "tests_on_radicals": {"with s-like spin": {"all_electron_a_in_HSE06_MHz": 4787, "VASP's_error_percent": {"HSE06": 11, "r²SCAN": 16, "PBEsol": 15}}, "with pure p spin": {"all_electron_a_in_HSE06_MHz": -1416, "VASP's_error_percent": {"HSE06": 11, "r²SCAN": 11, "PBEsol": 9}}, "VASP's_error_in_b_in_HSE06_percent": 3}}, "¹⁴N": {"I": "1", "γ/2π_MHz/T": 3.078, "Q_barn": 0.02044, "natural_abundance_percent": 99.632, "tests_on_radicals": {"with s-like spin": {"all_electron_a_in_HSE06_MHz": 127, "VASP's_error_percent": {"HSE06": 2, "r²SCAN": 13, "PBEsol": 5}}, "with pure p spin": {"all_electron_a_in_HSE06_MHz": 26.2, "VASP's_error_percent": {"HSE06": 6, "r²SCAN": 67, "PBEsol": 22}}, "VASP's_error_in_b_in_HSE06_percent": 3}}, "²⁹Si": {"I": "1/2", "γ/2π_MHz/T": -8.465, "natural_abundance_percent": 4.6832, "tests_on_radicals": {"with s-like spin": {"all_electron_a_in_HSE06_MHz": -416, "VASP's_error_percent": {"HSE06": 1, "r²SCAN": -5, "PBEsol": 2}}, "with pure p spin": {"all_electron_a_in_HSE06_MHz": -145, "VASP's_error_percent": {"HSE06": 3, "r²SCAN": -15, "PBEsol": 8}}, "VASP's_error_in_b_in_HSE06_percent": -1}}}, "about_the_shells": "No symmetry was imposed on the runs. The approximate point group has those of the crystal's operations that keep the nearby atoms within 0.07 Å (0.2 Å in a flexible network, if its bonds match), and the main spins and their couplings within 15%, in HSE06 or on a mesh if one was run. Spins and tensors are averaged over it, since the supercell and its k-point often have less symmetry than the defect. Where they split like nuclei by more than that, the group found is too low. A shell is the nuclei of one element that lie about as far from the defect's middle and whose principal values match within about 5% of the largest, by symmetry or by chance. Its values are their mean, and its place, neighbours and axis are those of one of them. Only the defect's own atoms, those with the most spin and the most strongly coupled are given, and none that lies nearly as close to the defect's image in the next cell. The values are for one frozen structure, whose spin can be gathered on fewer atoms than ESR finds. A real centre that hops or tunnels between like distortions shows their average, and one on another of the host's sites may differ.", "approximate_point_group": "Cs", "shells": [{"nucleus": "²⁰⁹Bi", "count": 1, "role": "the defect's own", "place_Å": "0.00 0.00 0.00", "from_the_nearest_atom_with_the_most_spin_Å": 2.11, "neighbours": "4 N at 2.09 to 2.11 Å", "spin_on_each_atom": {"HSE06": 0.208, "DD-PBE0": 0.208, "r²SCAN": 0.207, "PBEsol": 0.208}, "spin_in_its_sphere_in_HSE06": {"s": 0.205, "p": -0.047, "d": 0.005}, "isotropic_a_MHz": {"HSE06": 24879, "DD-PBE0": 24915, "r²SCAN": 24847, "PBEsol": 22504}, "axial_b_MHz": {"HSE06": -38.5, "DD-PBE0": -38.7, "r²SCAN": -34.2, "PBEsol": -19.1}, "principal_values_in_HSE06_MHz": [24954, 24882, 24802]}, {"nucleus": "¹⁴N", "count": 2, "role": "the one with the most spin in HSE06", "place_Å": "-0.97 0.39 1.83", "neighbours": "2 Si at 1.67 to 1.69 Å and 1 Bi at 2.11 Å", "spin_on_each_atom": {"HSE06": 0.223, "DD-PBE0": 0.223, "r²SCAN": 0.219, "PBEsol": 0.205}, "spin_in_its_sphere_in_HSE06": {"s": 0.021, "p": 0.16}, "isotropic_a_MHz": {"HSE06": 57.7, "DD-PBE0": 57.8, "r²SCAN": 60.7, "PBEsol": 48.5}, "core's_part_of_a_in_HSE06_MHz": -11.5, "axial_b_MHz": {"HSE06": 12.2, "DD-PBE0": 12.2, "r²SCAN": 12.1, "PBEsol": 10.8}, "principal_values_in_HSE06_MHz": [82.2, 45.7, 45.3], "axis_of_b_in_HSE06": "-0.47 0.11 0.87", "quadrupole_coupling_eQVzz/h_MHz": {"HSE06": -2.36, "DD-PBE0": -2.36, "r²SCAN": -2.27, "PBEsol": -2.19}, "η_in_HSE06": 0.54}, {"nucleus": "¹⁴N", "count": 1, "place_Å": "1.98 0.67 0.00", "from_the_nearest_atom_with_the_most_spin_Å": 3.48, "neighbours": "2 Si at 1.68 to 1.69 Å and 1 Bi at 2.09 Å", "spin_on_each_atom": {"HSE06": 0.145, "DD-PBE0": 0.145, "r²SCAN": 0.145, "PBEsol": 0.139}, "spin_in_its_sphere_in_HSE06": {"s": 0.014, "p": 0.105}, "isotropic_a_MHz": {"HSE06": 38.4, "DD-PBE0": 38.5, "r²SCAN": 40.4, "PBEsol": 32.3}, "core's_part_of_a_in_HSE06_MHz": -7.53, "axial_b_MHz": {"HSE06": 8.18, "DD-PBE0": 8.19, "r²SCAN": 8.17, "PBEsol": 7.5}, "principal_values_in_HSE06_MHz": [54.8, 30.3, 30.2], "axis_of_b_in_HSE06": "0.94 0.35 0.00", "quadrupole_coupling_eQVzz/h_MHz": {"HSE06": -2.64, "DD-PBE0": -2.64, "r²SCAN": -2.6, "PBEsol": -2.46}, "η_in_HSE06": 0.47}, {"nucleus": "¹⁴N", "count": 1, "place_Å": "0.30 -2.07 0.00", "from_the_nearest_atom_with_the_most_spin_Å": 3.32, "neighbours": "2 Si at 1.70 Å and 1 Bi at 2.09 Å", "spin_on_each_atom": {"HSE06": 0.087, "DD-PBE0": 0.088, "r²SCAN": 0.088, "PBEsol": 0.089}, "spin_in_its_sphere_in_HSE06": {"s": 0.012, "p": 0.06}, "isotropic_a_MHz": {"HSE06": 35.7, "DD-PBE0": 35.8, "r²SCAN": 36.7, "PBEsol": 32.2}, "core's_part_of_a_in_HSE06_MHz": -4.01, "axial_b_MHz": {"HSE06": 4.84, "DD-PBE0": 4.85, "r²SCAN": 4.86, "PBEsol": 4.61}, "principal_values_in_HSE06_MHz": [45.3, 30.9, 30.7], "axis_of_b_in_HSE06": "-0.30 0.95 0.00", "quadrupole_coupling_eQVzz/h_MHz": {"HSE06": -2.61, "DD-PBE0": -2.61, "r²SCAN": -2.53, "PBEsol": -2.44}, "η_in_HSE06": 0.28}, {"nucleus": "²⁹Si", "count": 2, "place_Å": "-2.48 1.09 1.54", "from_the_nearest_atom_with_the_most_spin_Å": 1.69, "neighbours": "4 N at 1.69 to 1.76 Å", "spin_on_each_atom": {"HSE06": 0.003, "DD-PBE0": 0.003, "r²SCAN": 0.003, "PBEsol": 0.004}, "spin_in_its_sphere_in_HSE06": {"s": -0.001, "d": 0.002}, "isotropic_a_MHz": {"HSE06": 9.04, "DD-PBE0": 9.03, "r²SCAN": 9.06, "PBEsol": 6.6}, "axial_b_MHz": {"HSE06": -0.94, "DD-PBE0": -0.94, "r²SCAN": -0.93, "PBEsol": -0.98}, "principal_values_in_HSE06_MHz": [10.3, 9.67, 7.17], "axis_of_b_in_HSE06": "0.65 0.05 0.76"}, {"nucleus": "²⁹Si", "count": 2, "place_Å": "0.04 -0.15 3.05", "from_the_nearest_atom_with_the_most_spin_Å": 1.67, "neighbours": "4 N at 1.67 to 1.75 Å", "spin_on_each_atom": {"HSE06": 0.005, "DD-PBE0": 0.005, "r²SCAN": 0.004, "PBEsol": 0.006}, "spin_in_its_sphere_in_HSE06": {"s": -0.001, "d": 0.003}, "isotropic_a_MHz": {"HSE06": 8.05, "DD-PBE0": 8.02, "r²SCAN": 8.11, "PBEsol": 5.25}, "axial_b_MHz": {"HSE06": -1.03, "DD-PBE0": -1.03, "r²SCAN": -1.02, "PBEsol": -1.05}, "principal_values_in_HSE06_MHz": [9.34, 8.81, 5.99], "axis_of_b_in_HSE06": "0.91 -0.35 0.23"}, {"nucleus": "²⁹Si", "count": 2, "place_Å": "0.06 -0.15 5.88", "from_the_nearest_atom_with_the_most_spin_Å": 4.22, "neighbours": "4 N at 1.71 to 1.73 Å", "spin_on_each_atom": {"HSE06": 0.002, "DD-PBE0": 0.002, "r²SCAN": 0.002, "PBEsol": 0.003}, "spin_in_its_sphere_in_HSE06": {"s": 0.001, "p": 0.001}, "isotropic_a_MHz": {"HSE06": -6.21, "DD-PBE0": -6.18, "r²SCAN": -6.89, "PBEsol": -7.44}, "axial_b_MHz": {"HSE06": -0.45, "DD-PBE0": -0.45, "r²SCAN": -0.48, "PBEsol": -0.47}, "principal_values_in_HSE06_MHz": [-7.1, -5.78, -5.73], "axis_of_b_in_HSE06": "0.65 -0.26 0.71"}, {"nucleus": "²⁹Si", "count": 1, "place_Å": "1.96 2.35 0.00", "from_the_nearest_atom_with_the_most_spin_Å": 3.97, "neighbours": "4 N at 1.69 to 1.76 Å", "spin_on_each_atom": {"HSE06": 0.005, "DD-PBE0": 0.005, "r²SCAN": 0.005, "PBEsol": 0.006}, "spin_in_its_sphere_in_HSE06": {"s": -0.001, "p": 0.001, "d": 0.002}, "isotropic_a_MHz": {"HSE06": 5.18, "DD-PBE0": 5.19, "r²SCAN": 4.89, "PBEsol": 2.73}, "axial_b_MHz": {"HSE06": -0.88, "DD-PBE0": -0.88, "r²SCAN": -0.89, "PBEsol": -0.9}, "principal_values_in_HSE06_MHz": [6.32, 5.81, 3.43], "axis_of_b_in_HSE06": "0.95 -0.32 0.00"}], "agreement_between_methods": {"about": "Each is against HSE06. The overlap is 1 − Σ|s − s′|/Σ(|s| + |s′|) over all atoms, and is 1 where their spins are the same. The counts and the mean are over the shells above that have a principal value of 5 MHz or more in HSE06, and the mean is of the changes' sizes, in the principal value whose axis lies nearest to that of HSE06's largest. DD-PBE0 has nearly HSE06's share of exact exchange in this host, so their agreement is little test.", "DD-PBE0": {"overlap_of_the_atoms'_spins": 1.0, "shells_with_the_same_sign_of_a": "8 of 8", "same_strongest_shell": true, "mean_change_in_the_largest_principal_value_percent": 0}, "r²SCAN": {"overlap_of_the_atoms'_spins": 0.99, "shells_with_the_same_sign_of_a": "8 of 8", "same_strongest_shell": true, "mean_change_in_the_largest_principal_value_percent": 3}, "PBEsol": {"overlap_of_the_atoms'_spins": 0.96, "shells_with_the_same_sign_of_a": "8 of 8", "same_strongest_shell": true, "mean_change_in_the_largest_principal_value_percent": 19}}, "host_crystal": {"space_group": "P6_3/m", "primitive_cell_Å": ["0.0000 0.0000 -2.9061", "3.8027 -6.5865 0.0000", "-7.6055 0.0000 0.0000"], "supercell_matrix": [[0, 2, 1], [0, 1, -1], [-4, -1, 0]], "nearest_image_Å": 13.2}, "run_times": ["a rough start in PBEsol or PBEsol+U, an HSE06 relaxation, and the couplings in HSE06 and then in the three other methods, in VASP (168 atoms): 3,903 s on 16 vCPUs (AMD EPYC)."]}